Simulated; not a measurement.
{"formula": "Y2Ni2Sn", "space_group": "P4/mbm", "property": "optical response and colour of a metal", "method": {"name": "r²SCAN", "program": "dft", "known_error": "In our tests on 21 metals, its reflectance near 633 nm missed the measured one by 4 percentage points in the median, but by 19 to 28 in copper, TiN and AuAl₂, and in an earlier test by 38 in VN."}, "notes": ["The spectrum is that of independent particles, without local fields or spin–orbit coupling. The free electrons' damping isn't calculated, but taken as 0.1 eV. The transitions between bands are smeared by 0.1 eV, and their lifetimes, which would smooth peaks and dips, are left out.", "A reflectance is a flat surface's at normal incidence, and the colour is that of its mirror reflection in daylight. They and ε are means over polarisations. The film is free-standing and has that mean ε, and the sunlight is AM1.5G. The sphere is far smaller than the wavelength, and a value for a range is a mean over photon energy.", "The lowest plasmon is taken as the first energy at which ε₁ rises through zero with an ε₂ under 2, or under 5 if that zero is sharp. The strongest peak of energy loss can lie far higher. Over 8 eV ε₁ often grazes zero, so the plasmon can be many eV wide, and another zero could have counted. Its energy hasn't been tested against measurement."], "caution": "The crystal's structure or ground state is in some doubt; see the notes after the results.", "structure": {"cell": {"a": 7.329, "c": 3.681}, "sites": [["Y", "4g", 0.1762, 0.6762, 0], ["Ni", "4h", 0.3818, 0.8818, 0.5], ["Sn", "2b", 0, 0, 0.5]], "relaxed_in": "r²SCAN", "starting_structure": "a calculated one from the Open Quantum Materials Database"}, "values": {"unscreened_plasma_energy_of_free_electrons_eV": 3.93, "least_unscreened_plasma_energy_over_polarisations_eV": 3.07, "polarisation_of_plasmon_and_onset": "along c", "lowest_plasmon_eV": 14.5, "interband_onset_eV": null, "reflectance_percent": {"450 nm": 54, "550 nm": 51, "633 nm": 57, "650 nm": 58}, "permittivity_at_633_nm": {"ε1": -3.3, "ε2": 19}, "interband_ε2": {"0.5 eV": 59, "0.75 eV": 54, "1 eV": 26, "1.25 eV": 27, "1.5 eV": 28, "2 eV": 18, "3 eV": 13, "5 eV": 6.6}, "plasmonic_quality_−ε1/ε2_at_633_nm": 0.18, "colour_CIELAB": {"L*": 78, "a*": 4, "b*": 0, "C*": 4}, "sunlight_absorbed_by_an_opaque_piece_percent": 41, "daylight_through_a_10_nm_film_percent": 26, "width_of_hyperbolic_range_eV": 0.0, "absorption_of_a_small_sphere_in_water_um2_per_um3": {"400 to 700 nm": 17, "700 to 1350 nm": 5.3}, "mean_interband_ε2_from_800_to_2500_nm": 38}, "ground_state": {"method": "r²SCAN", "program": "dft", "energy_above_hull_meV_per_atom": 37, "magnetic_order": "none"}, "notes_on_the_results": {"notes": ["The free electrons' plasma energy is 3.93 eV (3.1 across c and 5.2 along c). The plasmon is given for light polarised along c, where the crystal conducts best. That polarisation's ε₁ first rises through zero at 4.26 eV, but with an ε₂ of 7.6 that is too damped to count as a plasmon. The lowest zero that is sharp, or has little loss, is the plasmon at 14.50 eV.", "For light polarised along c, the ε₂ of the transitions between bands is already over 1 at 0.3 eV, the lowest energy that is looked at, so no onset is given. A clear window, in which it stays under 1 just above the plasmon, is looked for only where the plasmon lies under 5 eV.", "At 633 nm, depending on the polarisation, it reflects 55% across c and 61% along c, a contrast of 6 points.", "The absorption of a small sphere of it in water has no strong, clear peak between 0.5 and 5 eV, but rises to 76 μm² per μm³ by 5 eV. The sphere's plasmon needs ε₁ near −3.5 and a small ε₂.", "From 1.16 eV to 1.53 eV, ε₁ is negative for one polarisation and positive for another, and that is the widest of several such stretches. But to count as hyperbolic it has to be larger in size than ε₂ in both, and no such range is 0.05 eV wide. Within that stretch it comes nearest at 1.32 eV, where ε is 4.3 + 27i across c and −7.7 + 33i along c.", "The remaining notes are on the crystal's structure and ground state.", "Another structure of this formula, one from the Materials Project in space group Immm, lies 18 meV per atom below the crystal."]}, "run_times": {"this_property": ["r²SCAN single point with independent-particle optics (10 atoms, 300 k-points, 150-point k-mesh for the optics, 173 bands, k·p interpolation between the k-points): 70 s on 4 vCPUs (AMD EPYC)."]}}